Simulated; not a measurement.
{"formula": "BaSi2", "space_group": "Pnma", "property": "dielectric response", "method": {"name": "r²SCAN perturbation theory, at 0 K", "program": "dft", "known_error": "In our tests against measurements, in r²SCAN, electronic permittivities of main-group and closed-shell compounds were typically 4% too high (65 crystals), and static ones under 20 were 4% off (85, mostly measured at room temperature)."}, "notes": ["In our tests on crystals that have gaps under 1.5 eV and no Pb or Bi, the electronic permittivity was up to 40% off.", "The indices and the reflectance, at normal incidence, hold well below the gap and above the vibrations, and the polarisability is by Clausius and Mossotti's relation. A single permittivity is a mean over directions, and the single index and the reflectance follow from the mean electronic permittivity. The principal indices are listed lowest first, and the birefringence is their spread.", "Tensors have x along a and y in the plane of a and b, and a Born tensor is that of the atom at its site's listed position, with a row for each direction of the field. An element's sites are numbered in the structure's order.", "The listed frequencies are harmonic, at Γ and transverse, with each degenerate set given once. Stability away from Γ wasn't calculated."], "caution": "Some of these results are doubtful; see the notes after them.", "structure": {"cell": {"a": 9.019, "b": 6.762, "c": 11.604}, "sites": [["Ba", "4c", 0.0142, 0.25, 0.1922], ["Ba", "4c", 0.3418, 0.25, 0.9047], ["Si", "4c", 0.1981, 0.25, 0.4668], ["Si", "4c", 0.4141, 0.25, 0.5897], ["Si", "8d", 0.1948, 0.0733, 0.6446]], "relaxed_in": "r²SCAN", "starting_structure": "a measured one from the Crystallography Open Database"}, "values": {"static_permittivity": 17.3, "electronic_permittivity": 10.3, "ionic_permittivity": 6.96, "refractive_index": 3.21, "principal_refractive_indices": [3.181, 3.219, 3.234], "birefringence": 0.053, "reflectance_below_the_gap": 0.276, "electronic_polarisability_Å3_per_formula_unit": 16.0, "static_permittivity_tensor": [[17.9, 0, 0], [0, 17.2, 0], [0, 0, 16.7]], "electronic_permittivity_tensor": [[10.5, 0, 0], [0, 10.1, 0], [0, 0, 10.4]], "born_charges_e": [{"site": "Ba1", "mean": 2.9, "tensor": [[2.46, 0, 0.12], [0, 3.23, 0], [0.1, 0, 2.99]]}, {"site": "Ba2", "mean": 2.64, "tensor": [[3.08, 0, 0.47], [0, 2.33, 0], [0.13, 0, 2.5]]}, {"site": "Si1", "mean": -1.61, "tensor": [[-1.56, 0, -0.1], [0, -1.26, 0], [-0.26, 0, -1.99]]}, {"site": "Si2", "mean": -1.14, "tensor": [[-1.31, 0, 0.31], [0, -1.18, 0], [0.22, 0, -0.94]]}, {"site": "Si3", "mean": -1.39, "tensor": [[-1.33, -0.24, 0], [0.1, -1.56, 0.23], [0.04, 0.23, -1.28]]}], "infrared_active_frequencies_cm-1": [55, 73, 79, 79, 80, 84, 102, 104, 115, 117, 117, 138, 140, 141, 144, 147, 292, 294, 305, 369, 372, 377, 392, 394, 506, 506], "permittivity_that_each_adds": [0.0, 0.21, 0.03, 0.03, 0.05, 0.03, 0.02, 0.68, 0.49, 0.73, 1.66, 1.05, 1.15, 0.26, 0.14, 0.4, 0.01, 0.0, 0.0, 0.01, 0.0, 0.0, 0.0, 0.0, 0.0, 0.0], "other_optical_frequencies_cm-1": [54, 55, 61, 62, 65, 65, 68, 70, 73, 74, 74, 75, 82, 95, 96, 111, 115, 116, 118, 121, 123, 127, 134, 136, 140, 140, 147, 147, 148, 291, 296, 304, 306, 307, 371, 373, 379, 379, 380, 394, 394, 505, 507], "highest_polar_longitudinal_frequency_cm-1": 506}, "measured": ["Measured on BaSi2 (orthorhombic, Pnma): highest zone-centre phonon 486 cm⁻¹ (film, Raman microscopy)."], "ground_state": {"method": "r²SCAN", "program": "dft", "energy_above_hull_meV_per_atom": 0, "magnetic_order": "none"}, "notes_on_the_results": {"notes": ["The k-mesh may be coarse for the vibrations. It wasn't refined further, since a small error in their forces would change the static permittivity by under 4%.", "The least direct gap is only 1.15 eV in r²SCAN, whose gaps are usually too narrow, so the electronic permittivity and the figures that follow from it may be too large. In our tests r²SCAN's ε∞ was 7% above measurement in GaAs, but 29% in Cu₂O, whose band edge has d states.", "Of the 6.96 that the ions add to the mean permittivity, 1.66 comes from the vibration at 117 cm⁻¹ (kinetic energy 79% Si and 21% Ba), 1.15 from that at 140 cm⁻¹ (82% Si and 18% Ba) and 1.05 from that at 138 cm⁻¹ (72% Si and 28% Ba). The lowest vibration that adds 0.1 or more is at 73 cm⁻¹ (99% Ba), and adds 0.21. The polar vibrations' mean frequency, weighted by what each adds and taken over inverse squares, is 119 cm⁻¹.", "The lowest optical vibration's kinetic energy is 84% Ba and 16% Si, and the highest one's 100% Si.", "The structure's symmetry forbids piezoelectricity.", "The remaining notes are on the crystal's structure and ground state.", "The crystal's relaxation moved far from the starting structure.", "At its size, the gap in r²SCAN is typically 20 to 40% too narrow, by our tests, and can be under half the real one."]}, "run_times": {"this_property": ["r²SCAN DFPT Γ-point phonons, permittivity and Born charges with their ground state (24 atoms, 36 k-points, further k-points of its own for the field's response): 2.4 min on 16 vCPUs (AMD EPYC)."]}}